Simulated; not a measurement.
{"formula": "ZrV3C", "space_group": "Pnma", "property": "optical response and colour of a metal", "method": {"name": "r²SCAN", "program": "dft", "known_error": "In our tests on 21 metals, its reflectance near 633 nm missed the measured one by 4 percentage points in the median, but by 19 to 28 in copper, TiN and AuAl₂, and in an earlier test by 38 in VN."}, "notes": ["The spectrum is that of independent particles, without local fields or spin–orbit coupling. The free electrons' damping isn't calculated, but taken as 0.1 eV. The transitions between bands are smeared by 0.1 eV, and their lifetimes, which would smooth peaks and dips, are left out.", "A reflectance is a flat surface's at normal incidence, and the colour is that of its mirror reflection in daylight. They and ε are means over polarisations. The film is free-standing and has that mean ε, and the sunlight is AM1.5G. The sphere is far smaller than the wavelength, and a value for a range is a mean over photon energy.", "The lowest plasmon is taken as the first energy at which ε₁ rises through zero with an ε₂ under 2, or under 5 if that zero is sharp. The strongest peak of energy loss can lie far higher. Over 8 eV ε₁ often grazes zero, so the plasmon can be many eV wide, and another zero could have counted. Its energy hasn't been tested against measurement."], "structure": {"cell": {"a": 7.886, "b": 3.121, "c": 10.569}, "sites": [["Zr", "4c", 0.1763, 0.25, 0.018], ["V", "4c", 0.0475, 0.25, 0.4189], ["V", "4c", 0.3476, 0.25, 0.2771], ["V", "4c", 0.3981, 0.25, 0.7361], ["C", "4c", 0.1346, 0.25, 0.633]], "relaxed_in": "r²SCAN", "starting_structure": "a calculated one from the Alexandria database"}, "values": {"unscreened_plasma_energy_of_free_electrons_eV": 3.01, "least_unscreened_plasma_energy_over_polarisations_eV": 1.98, "polarisation_of_plasmon_and_onset": "along b", "lowest_plasmon_eV": 20.11, "interband_onset_eV": null, "reflectance_percent": {"450 nm": 52, "550 nm": 53, "633 nm": 54, "650 nm": 55}, "permittivity_at_633_nm": {"ε1": 3.1, "ε2": 24}, "interband_ε2": {"0.5 eV": 79, "0.75 eV": 49, "1 eV": 36, "1.25 eV": 31, "1.5 eV": 28, "2 eV": 23, "3 eV": 20, "5 eV": 11}, "colour_CIELAB": {"L*": 78, "a*": 1, "b*": 1, "C*": 1}, "sunlight_absorbed_by_an_opaque_piece_percent": 42, "daylight_through_a_10_nm_film_percent": 20, "width_of_hyperbolic_range_eV": 0.0, "absorption_of_a_small_sphere_in_water_um2_per_um3": {"400 to 700 nm": 11, "700 to 1350 nm": 4.6}, "mean_interband_ε2_from_800_to_2500_nm": 41}, "ground_state": {"method": "r²SCAN", "program": "dft", "energy_above_hull_meV_per_atom": 100, "magnetic_order": "none"}, "notes_on_the_results": {"notes": ["The free electrons' plasma energy is 3.01 eV (2.7 along a, 4.0 along b and 2.0 along c). The plasmon is given for light polarised along b, where the crystal conducts best. That polarisation's ε₁ first rises through zero at 1.37 eV, but with an ε₂ of 29 that is too damped to count as a plasmon. The lowest zero that is sharp, or has little loss, is the plasmon at 20.11 eV.", "For light polarised along b, the ε₂ of the transitions between bands is already over 1 at 0.3 eV, the lowest energy that is looked at, so no onset is given. A clear window, in which it stays under 1 just above the plasmon, is looked for only where the plasmon lies under 5 eV.", "The absorption of a small sphere of it in water has no strong, clear peak between 0.5 and 5 eV, but rises to 47 μm² per μm³ by 5 eV. The sphere's plasmon needs ε₁ near −3.5 and a small ε₂.", "From 3.13 eV to 3.54 eV, ε₁ is negative for one polarisation and positive for another, and that is the widest of several such stretches. But to count as hyperbolic it has to be larger in size than ε₂ in both, and no such range is 0.05 eV wide. Within that stretch it comes nearest at 3.36 eV, where ε is −1.7 + 19i along a, −0.66 + 19i along b and 1.7 + 19i along c."]}, "run_times": {"this_property": ["r²SCAN single point with independent-particle optics (20 atoms, 216 k-points, 108-point k-mesh for the optics, 275 bands, k·p interpolation between the k-points): 46 s on 16 vCPUs (AMD EPYC)."]}}